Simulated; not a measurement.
{"formula": "SrPTe3", "space_group": "P2_1/c", "property": "point defect", "of": {"defect": "interstitial H"}, "method": {"name": "HSE06 supercell at one k-point, with the atoms held where r²SCAN+rVV10 left them after a search in PBEsol, and corrected for its size", "program": "VASP 6.6.1, with our DFT code for the band gap and the permittivities, and pydefect 0.10.1 for the correction", "known_error": "Hydrogen's levels were 0.09 eV from measured ones on average in eight semiconductors."}, "notes": ["Charges from +1 to −3 were calculated, in a supercell of 60 atoms whose images lie 11.2 Å apart. There, at one mean-value k-point, away from Γ, VASP relaxed 17 defect structures with PBEsol, and then, with r²SCAN+rVV10, the best at each charge that the defect held. A relaxation stops, often at its first step in the second functional, once it is predicted to gain under 4 meV more in the first or 8 meV in the second, and that gain is counted. One that runs out of steps may have up to 50 meV left. The size correction (after Kumagai and Oba) uses a static permittivity of 11.3 to 13.6 by axis.", "Only its likeliest places were calculated, so a lower one may have been missed. Only the nearest neighbours are listed, so longer bonds may be left out.", "The remaining notes are on the crystal's structure and ground state.", "The gap in r²SCAN+rVV10 is typically 20 to 30% too narrow, by our tests."], "values": {"host_band_gap_eV": 1.85, "stable_charges": [1, -1], "transition_levels": [{"charges": "+1/-1", "above_valence_band_eV": 1.01, "below_conduction_band_eV": 0.84}]}, "structure": {"cell": {"a": 7.653, "b": 8.181, "c": 12.729, "beta": 124.59}, "sites": [["Sr", "4e", 0.2223, 0.1022, 0.2546], ["P", "4e", 0.1124, 0.6027, 0.0591], ["Te", "4e", 0.1226, 0.1913, 0.9482], ["Te", "4e", 0.2696, 0.715, 0.9503], ["Te", "4e", 0.3774, 0.0102, 0.7705]], "relaxed_in": "r²SCAN+rVV10", "starting_structure": "a calculated one from the Alexandria database"}, "ground_state": {"method": "r²SCAN+rVV10", "program": "our DFT code", "energy_above_hull_meV_per_atom": 32, "magnetic_order": "none"}, "notes_on_the_results": {"notes": ["VASP then ran HSE06 on five of the defect's structures and on the perfect cell, with the atoms held. Those are the states that were stable in r²SCAN or might become so, and the hybrid hasn't tested any other charge. The valence-band top is the perfect cell's highest level, moved by r²SCAN's step from its k-point to the true top, and the gap of 1.9 eV is HSE06's by our DFT code. These values leave out spin–orbit coupling, which narrows the ground state's gap by 0.06 eV.", "As the Fermi level rises through the gap, the defect's charge goes from +1 to −1. (+1/−1) lies 1.01 eV above the valence-band top and 0.84 eV below the conduction-band bottom. It takes more than one electron at once (negative U), and there the charge 0 lies 0.42 eV higher.", "Counting from the valence-band top, the study from r²SCAN+rVV10's energies, in the same gap, has (+1/−1) at 0.97 eV.", "At a charge of +1, it has 1 Te at 1.80 Å. At a charge of −1, it has 1 P at 1.42 Å, and one P atom has moved 0.7 Å towards it."]}, "run_times": {"this_property": ["Our DFT code, r²SCAN single point (20 atoms, 18 k-points): 14 s on 4 vCPUs (Intel Xeon).", "Our DFT code, r²SCAN single point (20 atoms, 60 k-points): 16 s on 16 vCPUs (AMD EPYC).", "Our DFT code, r²SCAN single point with band energies, 4 runs (20 atoms): from 18 s (36 k-points, bands at 4 k-points) to 29 s (18 k-points, bands at 70 k-points) on 16 vCPUs, summing to 96 s.", "Our DFT code, r²SCAN single point with band energies (20 atoms, 18 k-points, bands at 8 k-points): 21 s on 4 vCPUs (Intel Xeon).", "Our DFT code, HSE06 single point with band energies (20 atoms, 24 k-points, bands at 6 k-points): 9.5 min on 32 vCPUs (Intel Xeon).", "Our DFT code, r²SCAN DFPT Γ-point phonons, permittivity and Born charges with their ground state (20 atoms, 24 k-points, further k-points of its own for the field's response): 1.8 min on 16 vCPUs (AMD EPYC).", "pydefect, finite-size charge corrections, 23 runs: 1 to 3 s each on 4 vCPUs, summing to 53 s.", "Its runs, timed or not, include those on the perfect crystal, and the semilocal search for the defect's structures."]}}